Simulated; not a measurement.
{"formula": "Rb3LiHg2F9", "space_group": "P-3m1", "property": "electric field gradients and quadrupole couplings", "method": {"name": "r²SCAN", "program": "dft", "known_error": "These runs use the DFT code's usual PAW data, as the ground state did."}, "notes": ["The gradients are for atoms at rest. Vzz is the tensor's principal value of largest size. A coupling is the size of eQVzz/h, for the isotope's tabulated quadrupole moment Q (Stone, IAEA, INDC(NDS)-0833, 2021). A site's number counts its element's sites in the structure's order.", "Spin–orbit coupling is left out, which can move the gradients at and beside Hg. In our tests it moved some heavy elements' by next to nothing, and Bi's in Bi₂Se₃ by over half.", "We haven't compared a gradient at Hg with measurement, so the known error doesn't cover it.", "The gradients are those of the magnetic state, whose order, uneven filling of the orbitals or slight distortion can give a site a gradient or an asymmetry that the structure's symmetry forbids. Where it makes a site's atoms differ, the largest is given. An NQR line leaves out the hyperfine field of that order, which would split it.", "The remaining notes are on the crystal's structure and ground state.", "Without a U, r²SCAN can turn an insulating oxide or halide with moments into a metal.", "r²SCAN can give a metal moments that are too large, or that the real one lacks, and can choose the wrong order."], "caution": "Some of these results are doubtful; see the notes after them.", "values": {"sites": {"Rb1": {"Vzz_1e21_V_per_m2": -2.9, "asymmetry": 0.0, "isotope": "87Rb", "quadrupole_coupling_size_MHz": 9.37, "highest_NQR_line_MHz": 4.69}, "Rb2": {"Vzz_1e21_V_per_m2": 1.91, "asymmetry": 0.0, "isotope": "87Rb", "quadrupole_coupling_size_MHz": 6.15, "highest_NQR_line_MHz": 3.08}, "Li": {"Vzz_1e21_V_per_m2": -0.01}, "Hg": {"Vzz_1e21_V_per_m2": 2.2, "asymmetry": 0.0, "Vzz_axis": "along c", "isotope": "201Hg", "quadrupole_coupling_size_MHz": 20.6, "highest_NQR_line_MHz": 10.3}, "F1": {"Vzz_1e21_V_per_m2": 16.3, "asymmetry": 0.0}, "F2": {"Vzz_1e21_V_per_m2": 11.8, "asymmetry": 0.0}}}, "structure": {"cell": {"a": 6.099, "c": 7.522}, "sites": [["Rb", "1a", 0, 0, 0], ["Rb", "2d", "1/3", "2/3", 0.3452], ["Li", "1b", 0, 0, 0.5], ["Hg", "2d", "1/3", "2/3", 0.8156], ["F", "3e", 0.5, 0, 0], ["F", "6i", 0.1582, 0.8418, 0.6605]], "relaxed_in": "r²SCAN", "starting_structure": "a calculated one from the Alexandria database"}, "ground_state": {"method": "r²SCAN", "program": "dft", "energy_above_hull_meV_per_atom": 0, "magnetic_order": "ferromagnetic", "kind_of_order_is_decided_in_this_method": false}, "notes_on_the_results": {"notes": ["At Rb1, Rb2, Li, F1 and F2, a coarser mesh of k-points may change the gradient by up to a quarter, or by 0.04 × 10²¹ V/m² where it is small.", "At Li the asymmetry comes out as 0.00, and 7Li's coupling and highest NQR line as 0.0087 and 0.0043 MHz. Only Vzz is given as a value, and it shows only that the gradient is near zero, since in a metal so small a one may be mostly the k-mesh's noise.", "The remaining notes are on the crystal's structure and ground state.", "The magnetic order is undecided, since the lowest states are too close to rank with confidence.", "The Hg ions lie on a symmetry axis and, by a rough count from the net moment, may have their d level partly filled, and no run started from a Jahn–Teller distortion that alternates from ion to ion. So r²SCAN could have missed a gap that needs such a distortion, or an order of the orbitals or charges.", "The ground state's Fermi level lies about 0.2 eV below a gap of about 2.7 eV, with 1 hole between them for every 15 atoms."]}, "run_times": {"this_property": ["r²SCAN single point with electric field gradients (15 atoms, 972 k-points, spin-polarised): 18 s on 16 vCPUs (Intel Xeon).", "r²SCAN single point with electric field gradients on a coarser k-mesh as a check (15 atoms, 448 k-points, spin-polarised): 39 s on 4 vCPUs (Intel Xeon).", "Together these used 7.4 vCPU-minutes."]}}